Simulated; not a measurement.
{"formula": "PrTbH2Cl4", "space_group": "P-6m2", "property": "refractive index and optical absorption", "method": {"name": "r²SCAN+rVV10 by independent particles, moved to HSE06's gap, without excitons, local fields, phonons or spin–orbit coupling", "program": "our DFT code", "known_error": "We have no test with 4f electrons held in the core, and in our tests on 54 other crystals with direct gaps over 1.2 eV, it missed the refractive index measured below the gap by 3% on average."}, "notes": ["Local fields would lower the index and the absorption most for light polarised perpendicular to its layers. In our tests on four layered semiconductors, that index less the one within the layers was 0.2 to 0.6 too high, so a large birefringence may be half the real one, and a small one many times too small or of the wrong sign. The 4f electrons of Pr and Tb are held in the core, so every transition from or to them is missing, and the real crystal can absorb light below these onsets.", "The onsets rest on HSE06's gap, which is too narrow in such halides, and leave out excitons, which lower a real edge and so take back part of that error. In our tests on five, that gap lay from 1.5 eV under the measured edge of absorption to 0.3 above it.", "The remaining notes are on the crystal's structure and ground state.", "Pr and Tb are calculated as trivalent, with their 4f electrons held in the core, so those moments and levels are left out. Their PAW files are pslibrary's, regenerated with an added f projector that was set by agreement with VASP.", "The gap in r²SCAN+rVV10 is usually too narrow, but the 4f levels that are left out, above all Pr's and Tb's, can really lie inside a wide gap, and make the real one narrower still."], "values": {"refractive_index_at_long_wavelengths": 1.96, "electronic_permittivity": 3.84, "refractive_index_at_589_nm": 2.0, "refractive_index_at_589_nm_by_polarisation": {"across c": 2.05, "along c": 1.9}, "birefringence_at_long_wavelengths": 0.138, "birefringence_at_589_nm": 0.156, "abbe_number": 31, "onset_of_direct_absorption_at_1_per_μm_eV": 5.09, "onset_above_band_gap_eV": 0.0, "onset_of_direct_absorption_at_10_per_μm_eV": 5.49, "direct_absorption_at_589_nm_per_μm": 0, "efficiency_of_an_ideal_solar_cell_0.5_μm_thick_by_direct_absorption_percent": 0.0}, "structure": {"cell": {"a": 3.848, "c": 12.935}, "sites": [["Pr", "1a", 0, 0, 0], ["Tb", "1b", 0, 0, 0.5], ["H", "1c", "1/3", "2/3", 0], ["H", "1f", "2/3", "1/3", 0.5], ["Cl", "2h", "1/3", "2/3", 0.3672], ["Cl", "2i", "2/3", "1/3", 0.1414]], "relaxed_in": "r²SCAN+rVV10", "starting_structure": "a calculated one from the Open Quantum Materials Database"}, "ground_state": {"method": "r²SCAN+rVV10", "program": "our DFT code", "energy_above_hull_meV_per_atom": 15, "magnetic_order_without_4f_moments": "none"}, "notes_on_the_results": {"notes": ["Every transition is moved up by 0.64 eV, which makes the least direct gap 5.09 eV, as in HSE06. That is also its band gap.", "The transition across r²SCAN+rVV10's least direct gap, at Γ, is allowed: its Kane energy 2|p|²/m is 2.19 eV, as a mean over polarisations (3.3 across c and 0.00 along c). That is summed over the 2 transitions within about 0.03 eV of the lowest.", "The polarisations' onsets lie close together: their spread, from where one reaches 1 per μm to where all do, is 0.03 eV.", "Up to 12 eV, the mean ε₂, smoothed by 0.1 eV, has peaks of 3.1 at 5.7 eV, 5.0 at 7.0 eV and 7.9 at 8.8 eV."]}, "run_times": {"this_property": ["Our DFT code, HSE06 single point with band energies (8 atoms, 50 k-points, bands at 1 k-point): 15 s on 16 vCPUs (Intel Xeon).", "Our DFT code, r²SCAN+rVV10 single point with independent-particle optics (8 atoms, 192 k-points, 69 bands, k·p interpolation between the k-points): 28 s on 4 vCPUs (Intel Xeon).", "Our DFT code, r²SCAN+rVV10 single point with independent-particle optics (8 atoms, 192 k-points, 1 k-point for the optics, 28 empty bands): 12 s on 4 vCPUs (Intel Xeon).", "Together these used 6.7 vCPU-minutes."]}}